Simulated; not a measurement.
{"formula": "Ca2NiPtO6", "space_group": "C2/m", "property": "orbital make-up of the electronic states", "method": {"name": "r²SCAN+U (U = 2.4 eV on Ni), with Löwdin's projections of the states", "program": "our DFT code", "known_error": "In our tests on eleven compounds of Cr to Ni, VASP's U, which acts on other orbitals than our DFT code's, gave the d states 1 to 9 points more of the valence edge, in one made the lowest empty state another band's, and moved the d states' centre up by up to 0.4 eV and the anion's p down by up to 0.6 in the five where those were compared, while another choice of orbitals often changes a share by 10 to 60% of itself."}, "notes": ["Our DFT code projects the states on free atoms' orbitals, made orthogonal by Löwdin's method, and our own script averages over energy, so counts and shares are approximate.", "A shell's centre is the mean energy of the middle 80% of its filled states, over all its element's atoms, and its marks are the means around their 10% and 90% points. Its count includes its share of the bonds, so a formally empty shell has one too.", "What a shell has below the lowest energy that is counted, as in the 2s bands of N, O and F, is left out, so its count can be short.", "Energies are from the Fermi level, and states are counted down to −12 eV. A shell may have gaps between its marks, so its centre is a mean and needn't be a level. Weight in a distant band can pull a mark far out, and the centre too.", "The U lowers the filled states of the shell that it acts on and raises the empty ones, so these figures depend on its size.", "Densities of states are of both spins, and are converged to about 5%, except beside narrow peaks and in dips. Those at the Fermi level are averaged over about 0.1 eV, so beside a steep edge they take in its tail.", "The rest of the states lies in shells that aren't named, such as most elements' outer s, or in no orbital, as between the atoms. Most metals' empty p shells aren't projected on, so their neighbours' counts and shares take in part of that weight.", "The empty d shell of Ca is projected on for the shares, and not for the counts.", "The d shell of Ca is wide enough to take in part of the neighbours' states, so its weight at the Fermi level can be too high.", "These states are calculated without spin–orbit coupling, which would split Pt 5d.", "The remaining notes are on the crystal's structure and ground state.", "The magnetic orders were compared without spin–orbit coupling, which is strong on Pt, and can change which is lowest.", "r²SCAN+U can choose the wrong magnetic order, or give one to a crystal that really has none."], "caution": "The crystal's structure or ground state is in some doubt; see the notes after the results.", "structure": {"cell": {"a": 9.423, "b": 5.394, "c": 5.513, "beta": 125.31}, "sites": [["Ca", "4i", 0.2505, 0, 0.7349], ["Ni", "2a", 0, 0, 0], ["Pt", "2d", 0, 0.5, 0.5], ["O", "4i", 0.257, 0, 0.1548], ["O", "8j", 0.059, 0.2506, 0.3142]], "relaxed_in": "r²SCAN+U (U = 2.4 eV on Ni)", "starting_structure": "a calculated one from the Alexandria database"}, "values": {"filled_shells": {"Ni 3d": {"electrons_per_atom": 8.1, "centre_eV": -3.06, "lower_mark_eV": -5.5, "upper_mark_eV": -1.0}, "Pt 5d": {"electrons_per_atom": 7.2, "centre_eV": -5.11, "lower_mark_eV": -6.9, "upper_mark_eV": -0.5}, "O 2p": {"electrons_per_atom": 5.1, "centre_eV": -2.78, "lower_mark_eV": -6.2, "upper_mark_eV": -0.7}}, "states_at_the_fermi_level_per_eV_per_atom": 0.44, "mean_states_per_eV_per_atom_in_ranges_from_the_fermi_level": {"−1.5 to 0 eV": 0.84, "−0.3 to 0 eV": 0.46, "0 to 0.3 eV": 0.44, "0 to 1.5 eV": 0.13}, "shares_at_the_fermi_level_percent": {"O 2p": 60, "Pt 5d": 29, "Ni 3d": 5, "Ca 3d": 3, "the rest": 4}, "states_at_the_fermi_level_per_eV_per_atom_of_its_element": {"Ca 3d": 0.06, "Ni 3d": 0.23, "Pt 5d": 1.26, "O 2p": 0.44}}, "ground_state": {"method": "r²SCAN+U", "program": "our DFT code", "energy_above_hull_meV_per_atom": 91, "magnetic_order": "ferrimagnetic"}, "notes_on_the_results": {"notes": ["Within 1.5 eV of the Fermi level the density of states, per eV and atom and averaged over about 0.1 eV, is highest (1.27) at −1.15 eV. It stays above half of that from −2.48 to −0.28 eV, which reaches beyond those 1.5 eV. Within 1.5 eV of the Fermi level it is lowest (0.000) at the upper end of that range.", "The remaining notes are on the crystal's structure and ground state.", "Another structure of this formula, one from Alexandria in space group P2_1/c, lies 32 meV per atom below the crystal.", "The electrons with a U may settle in several states, and this is the lowest that a search found in this cell.", "The crystal comes out as a metal with its U, which suits insulators: a U favours moments, and an order of charges or orbitals that would open a gap can be missed.", "Spin–orbit coupling takes the ground state's density of states at the Fermi level from 0.44 to 0.31 per eV per atom."]}, "run_times": {"this_property": ["Our DFT code, r²SCAN+U single point with density of states, 2 runs (10 atoms, 8×8×8 k-mesh, 15×15×15 k-mesh for the density of states, spin-polarised): 76 to 78 s each on 16 vCPUs (AMD EPYC).", "Of these, the runs added for the analysis of the shells (methods run: r²SCAN+U) used 21 vCPU-minutes.", "Of these, the runs added for the analysis of the Fermi level (methods run: r²SCAN+U) used 20 vCPU-minutes.", "A calculation may also rest on runs that weren't added for it."]}}